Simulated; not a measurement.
{"formula": "Ir6Ga3Sn2B2", "space_group": "P-62m", "property": "electric field gradients and quadrupole couplings", "method": {"name": "r²SCAN", "program": "dft", "known_error": "These runs use's own PAW data, which differ from the ground state's."}, "notes": ["The gradients are for atoms at rest. Vzz is the tensor's principal value of largest size. A coupling is the size of eQVzz/h, for the isotope's tabulated quadrupole moment Q (Stone, IAEA, INDC(NDS)-0833, 2021). A site's number counts its element's sites in the structure's order.", "Spin–orbit coupling is left out, which can move the gradients at and beside Ir and Sn. In our tests it moved some heavy elements' by next to nothing, and Bi's in Bi₂Se₃ by over half."], "caution": "Some of these results are doubtful; see the notes after them.", "structure": {"cell": {"a": 6.394, "c": 5.543}, "sites": [["Ir", "6i", 0.2629, 0, 0.2509], ["Ga", "3f", 0.599, 0, 0], ["Sn", "2d", "1/3", "2/3", 0.5], ["B", "1a", 0, 0, 0], ["B", "1b", 0, 0, 0.5]], "relaxed_in": "r²SCAN", "starting_structure": "a calculated one, made by putting other elements into a structure from the Materials Project or the Crystallography Open Database and relaxing it with the learned potential PET-OMat"}, "values": {"sites": {"Ir": {"Vzz_1e21_V_per_m2": -24.8, "asymmetry": 0.69, "Vzz_axis": "at 38° to its shortest bond (to B)", "isotope": "191Ir", "quadrupole_coupling_size_MHz": 489, "highest_NQR_line_MHz": 264}, "Ga": {"Vzz_1e21_V_per_m2": -8.61, "asymmetry": 0.64, "isotope": "69Ga", "quadrupole_coupling_size_MHz": 35.6, "highest_NQR_line_MHz": 19.0}, "Sn": {"Vzz_1e21_V_per_m2": 9.73, "asymmetry": 0.0}, "B1": {"Vzz_1e21_V_per_m2": -0.2, "asymmetry": 0.0, "isotope": "11B", "quadrupole_coupling_size_MHz": 0.198, "highest_NQR_line_MHz": 0.099}, "B2": {"Vzz_1e21_V_per_m2": -0.02}}}, "ground_state": {"method": "r²SCAN", "program": "dft", "energy_above_hull_meV_per_atom": 0, "magnetic_order": "none"}, "notes_on_the_results": {"notes": ["By Löwdin's projections in the DFT code, Ir's d orbitals hold 8.04 electrons, and dxy + dx²−y² − (dxz + dyz)/2 − dz² is +0.13, with z along the axis of Vzz. These counts move charge from anions to cations, so they compare only between sites with like neighbours, and to about 0.03 electron. A positive imbalance makes Vzz more positive, but uneven p orbitals, which aren't counted, often outweigh it.", "The gradient at Ir is less sure than the known error says.", "At Ga, Sn, B1 and B2, a coarser mesh of k-points may change the gradient by up to a quarter, or by 0.04 × 10²¹ V/m² where it is small.", "At B2 the asymmetry comes out as 0.00, and 11B's coupling and highest NQR line as 0.022 and 0.011 MHz. Only Vzz is given as a value, and it shows only that the gradient is near zero, since in a metal so small a one may be mostly the k-mesh's noise."]}, "run_times": {"this_property": ["r²SCAN single point with electric field gradients (13 atoms, 1,200 k-points): 1.9 min on 4 vCPUs (Intel Xeon).", "r²SCAN single point with electric field gradients on a coarser k-mesh as a check (13 atoms, 576 k-points): 38 s on 4 vCPUs (Intel Xeon).", "r²SCAN single point (13 atoms, 576 k-points): 45 s on 4 vCPUs (AMD EPYC).", "Together these used 13 vCPU-minutes."]}}